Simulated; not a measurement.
{"series": "H adatoms on faces of Pt", "what_changes": "the face", "about": "These values are gathered from the members' own records, and the series may have further members that aren't given here. A pair of members is compared in the methods that have both. The methods disagree on it if two put it in opposite orders, each by more than any stated margin, and it's otherwise too close to tell if one is within that margin. Signs are counted likewise. A percentage is null where the mean size is within the margin. Agreement between methods doesn't show that they're right.", "quantities": [{"quantity": "barrier for hopping, in the easiest direction, in eV", "methods_and_checks": ["Plane-wave PAW in the DFT code. Sites and paths were searched on a learned potential that was corrected to each member's first method, and were converged in every semilocal one, while any hybrid's values are single points. A barrier for hopping is the highest saddle on the lowest route that was found from the adatom's lowest site to a copy of it, less that site's energy. On flat faces, mostly of metals, r²SCAN+rVV10's barriers have a median error of 26% against 87 measurements, which misses our mark of 20%."], "members": [{"member": "Pt(100)", "r²SCAN+rVV10": 0.199, "PBEsol": 0.23, "RPBE": 0.177}, {"member": "Pt(111)", "note": "Its own record lists a doubt.", "r²SCAN+rVV10": 0.089, "PBEsol": 0.079, "RPBE": 0.07}], "agreement": {"margin": 0.02, "all methods": {"on_each_member's_sign": {"agree": 2, "disagree": 0}, "on_each_pair's_order": {"agree": 1, "disagree": 0}}, "PBEsol against r²SCAN+rVV10": {"on_each_member's_sign": {"agree": 2, "disagree": 0}, "on_each_pair's_order": {"agree": 1, "disagree": 0}, "mean_difference": 0.0105, "mean_absolute_difference_as_percent_of_the_mean_size": 14.2, "mean_absolute_difference_in_changes_between_members_as_percent_of_their_mean_size": 37.3}, "RPBE against r²SCAN+rVV10": {"on_each_member's_sign": {"agree": 2, "disagree": 0}, "on_each_pair's_order": {"agree": 1, "disagree": 0}, "mean_difference": -0.0205, "mean_absolute_difference_as_percent_of_the_mean_size": 14.2, "mean_absolute_difference_in_changes_between_members_as_percent_of_their_mean_size": 2.7}}}, {"quantity": "adsorption energy, in eV", "methods_and_checks": ["Plane-wave PAW in the DFT code. Sites and paths were searched on a learned potential that was corrected to each member's first method, and were converged in every semilocal one, while any hybrid's values are single points. An adsorption energy is from the clean slab and the free atom, and is negative where the atom binds. Against 26 measured adsorption energies of metal atoms, nearly all on metals, r²SCAN+rVV10's median error is 26% (0.53 eV; always guessing the measured median gives 15%), and it binds too strongly in 21. That misses our mark of 10%."], "members": [{"member": "Pt(100)", "r²SCAN+rVV10": -3.136, "PBEsol": -3.172, "RPBE": -2.815}, {"member": "Pt(111)", "note": "Its own record lists a doubt.", "r²SCAN+rVV10": -2.919, "PBEsol": -2.992, "RPBE": -2.642}], "agreement": {"margin": 0.02, "all methods": {"on_each_member's_sign": {"agree": 2, "disagree": 0}, "on_each_pair's_order": {"agree": 1, "disagree": 0}}, "PBEsol against r²SCAN+rVV10": {"on_each_member's_sign": {"agree": 2, "disagree": 0}, "on_each_pair's_order": {"agree": 1, "disagree": 0}, "mean_difference": -0.0545, "mean_absolute_difference_as_percent_of_the_mean_size": 1.8, "mean_absolute_difference_in_changes_between_members_as_percent_of_their_mean_size": 17.1}, "RPBE against r²SCAN+rVV10": {"on_each_member's_sign": {"agree": 2, "disagree": 0}, "on_each_pair's_order": {"agree": 1, "disagree": 0}, "mean_difference": 0.299, "mean_absolute_difference_as_percent_of_the_mean_size": 9.9, "mean_absolute_difference_in_changes_between_members_as_percent_of_their_mean_size": 20.3}}}]}